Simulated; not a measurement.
{"formula": "Pb2O(SO4)", "space_group": "C2/m", "property": "band gap", "method": {"name": "HSE06, without phonons or spin–orbit coupling, but for the values that name the coupling", "program": "dft"}, "notes": ["HSE06's band edges were sought on its k-mesh, at points where the ground state's bands lie at or near their edges, and where its own levels pointed to a narrower gap. So a place that symmetry doesn't fix is usually taken from those bands, and is only rough.", "The change that spin–orbit coupling makes to the gap is from HSE06 made self-consistent with it.", "Coordinates of k are in the reciprocal axes of the conventional cell."], "values": {"band_gap_eV": 4.3, "gap_type": "indirect", "valence_top_at": "near k = (0, 0.56, 0)", "conduction_bottom_at": "zone-boundary point k = (1, 0, −0.5)", "least_direct_gap_eV": 4.5, "least_direct_gap_at": "zone-boundary point k = (1, 0, −0.5)", "band_gap_with_spin_orbit_eV": 4.16, "least_direct_gap_with_spin_orbit_eV": 4.32}, "structure": {"cell": {"a": 13.809, "b": 5.704, "c": 7.077, "beta": 115.48}, "sites": [["Pb", "4i", 0.0265, 0, 0.2723], ["Pb", "4i", 0.3538, 0, 0.8957], ["S", "4i", 0.3315, 0, 0.3418], ["O", "4g", 0, 0.2471, 0], ["O", "4i", 0.2146, 0, 0.2871], ["O", "4i", 0.3946, 0, 0.5722], ["O", "8j", 0.1429, 0.2882, 0.7504]], "relaxed_in": "r²SCAN", "starting_structure": "a measured one from the Crystallography Open Database"}, "ground_state": {"method": "r²SCAN", "program": "dft", "energy_above_hull_meV_per_atom": 0, "band_gap_eV": 3.61, "band_gap_with_spin_orbit_eV": 3.45, "magnetic_order": "none"}, "notes_on_the_results": {"on_the_method": {"known_error": "In our tests on crystals other than halides to which it gave 4 to 6 eV, HSE06 missed 14 measured band gaps by 0.4 eV on average, nearly always too narrow, and 28 edges of absorption by as much, either way."}}, "run_times": {"this_property": ["HSE06 single point with band energies, 2 runs (16 atoms): 14 s (16 k-points, bands at 3 k-points) and 18 s (30 k-points, bands at 5 k-points) on 16 vCPUs (AMD EPYC).", "HSE06+SOC single point with band energies (16 atoms, 16 k-points, bands at 3 k-points): 96 s on 16 vCPUs (AMD EPYC).", "Together these used 34 vCPU-minutes."]}}